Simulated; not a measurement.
{"formula": "La3AgO6", "space_group": "P2/m", "property": "point defect", "of": {"defect": "La vacancy", "site": ["La", "2n", 0.3854, 0.5, 0.2258]}, "method": {"name": "r²SCAN supercell at one k-point, searched from several starting structures in PBEsol, corrected for its size, and set against HSE06's band edges", "program": "VASP 6.6.1, with our DFT code for the band edges and the permittivity, and pydefect 0.10.1 for the correction"}, "notes": ["At a charge of −1 or above, the vacancy's holes can bond the anions around it in many ways. So further starting structures brought those anions together, or moved one towards the empty site. The most promising new structures, if any, were also relaxed in r²SCAN, and count where it finds them clearly lower. A still lower one isn't ruled out.", "The remaining notes are on the crystal's structure and ground state.", "In our tests on oxides and fluorides of Cu or Ag that is beyond divalent, the gap in r²SCAN was typically 45 to 65% narrower than HSE06's, which may itself be too wide."], "caution": "Some of these results are doubtful; see the notes after them.", "values": {"host_band_gap_eV": 2.47, "stable_charges": [1, 0, -1, -3], "further_charges_may_be_stable": true, "transition_levels": [{"charges": "+1/0", "above_valence_band_eV": 1.1, "below_conduction_band_eV": 1.36}, {"charges": "0/-1", "above_valence_band_eV": 1.51, "below_conduction_band_eV": 0.96}, {"charges": "-1/-3", "above_valence_band_eV": 1.8, "below_conduction_band_eV": 0.66}], "formation_energy_with_fermi_level_at_valence_band_top_eV": {"+1": 2.61, "0": 3.71, "-1": 5.22, "-2": 7.43, "-3": 8.83}, "formation_energy_with_fermi_level_in_mid_gap_eV": 3.71, "growth_for_these_energies": {"chemical_potentials_from_elements_at_0_K_eV": {"La": -8.38}, "in_equilibrium_with": ["solid La₂AgO₄ (structure by analogy)", "solid La₂O₃ from the Materials Project"]}, "unpaired_electrons": {"+1": 2, "0": 1, "-1": 0, "-3": 0}, "capture_of_a_carrier": {"charge_before": 1, "captures": "electron", "zero_phonon_line_eV": 1.36, "relaxation_energy_eV": 0.77, "mean_phonon_energy_meV": 65, "huang_rhys_factor": 11.8, "classical_barrier_to_nonradiative_capture_eV": 0.12, "emission_peak_if_radiative_eV": 0.6, "emission_width_at_300_K_eV": 0.57}}, "structure": {"cell": {"a": 3.979, "b": 5.754, "c": 6.978, "beta": 104.16}, "sites": [["Ag", "1a", 0, 0, 0], ["La", "1c", 0, 0, 0.5], ["La", "2n", 0.3854, 0.5, 0.2258], ["O", "2l", 0.5, 0.2538, 0.5], ["O", "4o", 0.1375, 0.2487, 0.8332]], "relaxed_in": "r²SCAN", "starting_structure": "a calculated one, made by putting other elements into a structure from the Materials Project or the Crystallography Open Database and relaxing it with the learned potential PET-OMat"}, "ground_state": {"method": "r²SCAN", "program": "our DFT code", "energy_above_hull_meV_per_atom": 0, "magnetic_order": "none"}, "notes_on_the_results": {"notes": ["Charges from +1 to −3 were calculated, in a supercell of 60 atoms whose images lie 10.5 Å apart. There, at one mean-value k-point, away from Γ, VASP relaxed 51 defect structures with PBEsol, and then, with r²SCAN, the best at each charge that the defect held. A relaxation stops, often at its first step in the second functional, once it is predicted to gain under 4 meV more in the first or 8 meV in the second, and that gain is counted. One that runs out of steps may have up to 50 meV left. The size correction (after Kumagai and Oba) uses a static permittivity of 15 to 22 by axis. Of two sites it is on the one that is lowest at a charge of −3, by 0.35 eV in PBEsol. Its other charges were started only there, and on another site its levels may differ.", "Aligned by the mean electrostatic potential, HSE06's valence-band top lies 0.76 eV below r²SCAN's, and its conduction-band bottom 0.32 eV above r²SCAN's, whose gap is 1.39 eV with the supercell's settings. Unless it is said below, a deep level stays put while those edges move, so its depth changes by that edge's shift.", "The level (−1/−3) takes more than one electron at once (negative U), and there the charge −2 lies 0.41 eV higher.", "At a charge of −3, its 6 nearest O (at first 2.33 to 2.50 Å away) move about 0.2 Å outwards. At a charge of −1, one O atom nearby moves 2.0 Å, and then has 1 O at 1.48 Å. At a charge of 0, with one unpaired electron and 91% of the atoms' spin on two O, one O atom nearby moves 1.0 Å towards the site, and then has 1 O at 1.35 Å, while one other O atom moves 0.5 Å towards the site. At a charge of +1, with two unpaired electrons and 70% of the atoms' spin on two O, its 6 nearest O (at first 2.33 to 2.50 Å away) move by up to 0.2 Å outwards and 0.8 Å inwards, and two O have formed a bond of 1.28 Å.", "By these energies the crystal can't form from O₂ at 1000 K and 1 bar (−1.10 eV for O), so the growth that needs the least of that gas is taken, whether or not it is the best.", "At a charge of +1 the defect can capture an electron from the conduction-band bottom, which frees 1.36 eV. The atoms then move, by 3.2 amu^½ Å in mass-weighted distance, and give 0.77 eV to phonons, so the emission peaks at 0.60 eV. Of that relaxation, 0.26 eV is the correction for the cell's size, mostly for the ions' polarisation beyond it. The motion and its forces are only those within the cell. By the forces that set off that motion, the phonons' mean energy is 65 meV, and so the Huang–Rhys factor is 12. That makes the band 0.53 eV wide at half its height in the cold, and 0.57 eV at 300 K. The two states' parabolas cross 0.12 eV up, which is the classical barrier to capture without light. Any error in HSE06's gap passes into these energies. Stiff modes rule the phonons' mean energy, so the Huang–Rhys factor is a lower bound. The electron is taken from its band's edge, though by this method it first traps itself in this crystal, by 0.42 eV, which would lower the zero-phonon line by as much. In our tests in GaN, this method's emission peaks were 0.15 to 0.9 eV too low.", "With the Fermi level at the valence-band top, Ag on La's site and a distant vacancy of Ag together cost 2.9 eV less, so there this vacancy may turn into such a pair.", "The size correction reaches 2.1 eV, so the energy at a charge of −3 is less sure. Each charge's spin was chosen at a k-point that splits degenerate levels, and in PBEsol unless another came close there, so a higher one may be the true one. Only the nearest neighbours are listed, so longer bonds may be left out. HSE06 often makes so wide a gap too narrow, by a few tenths of an eV or, in the widest, by over 2 eV, so levels may lie further from one edge or both than is given, and one just inside the true gap may be missed. The edges' error also passes into the formation energies of charged states, and of those with a shallow or localised carrier.", "The remaining notes are on the crystal's structure and ground state.", "The crystal's relaxation began in space group P-1 with 10 atoms in the primitive cell, and ended within 0.03 Å of the higher symmetry of space group P2/m."], "on_the_method": {"known_error": "This sort of defect wasn't checked systematically, but donors' levels deeper than 0.1 eV were 0.4 eV from measured ones on average, and anion vacancies' 0.6 eV; formation energies were 0.5 eV off for Schottky and Frenkel pairs, nearly all in halides, and a like calculation of neutral oxygen vacancies was 0.8 eV off."}}, "run_times": {"this_property": ["Our DFT code, r²SCAN single point (10 atoms, 60 k-points): 18 s on 4 vCPUs (Intel Xeon).", "Our DFT code, r²SCAN single point (10 atoms, 256 k-points): 6 s on 16 vCPUs (AMD EPYC).", "Our DFT code, HSE06 single point with band energies (10 atoms, 108 k-points, bands at 4 k-points): 3.4 min on 16 vCPUs (Intel Xeon).", "Our DFT code, r²SCAN single point with band energies (10 atoms, 128 k-points, bands at 4 k-points): 22 s on 4 vCPUs (Intel Xeon).", "Our DFT code, r²SCAN DFPT Γ-point phonons, permittivity and Born charges with their ground state (10 atoms, 90 k-points, further k-points of its own for the field's response): 38 s on 16 vCPUs (AMD EPYC).", "pydefect, finite-size charge corrections, 63 runs: 2 to 7 s each on 4 vCPUs, summing to 3.1 min.", "Its runs, timed or not, include those on the perfect crystal, and any on an element, but not those behind its hull of competing phases."]}}